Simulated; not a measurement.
{"formula": "Ag3I2Cl", "space_group": "P3m1", "property": "orbital make-up of the electronic states", "method": {"name": "r²SCAN+rVV10, with Löwdin's projections of the states", "program": "our DFT code", "known_error": "In our tests on 61 crystals, our DFT code and VASP agreed within 0.05 eV on a centre and 1 point on a share nine times in ten, but another choice of orbitals often changes a share by 10 to 60% of itself, and typically moves a centre by 0.1 eV, or by 0.3 for an early metal's d and 0.7 for a metal's p."}, "notes": ["Our DFT code projects the states on free atoms' orbitals, made orthogonal by Löwdin's method, and our own script averages over energy, so counts and shares are approximate.", "A shell's centre is the mean energy of the middle 80% of its filled states, over all its element's atoms, and its marks are the means around their 10% and 90% points. Its count includes its share of the bonds, so a formally empty shell has one too.", "Energies are from the valence-band top, and states are counted down to −12 eV, or −17 for I 5p and Cl 3p. A shell may have gaps between its marks, so its centre is a mean and needn't be a level. Weight in a distant band can pull a mark far out, and the centre too.", "The shares of the highest filled and the lowest empty state are means over any states that are degenerate with them. Those within 0.3 eV can differ, since a flatter band nearby can outweigh that state.", "These states are calculated without spin–orbit coupling, which would split I 5p.", "The remaining notes are on the crystal's structure and ground state.", "r²SCAN+rVV10 puts Cu's and Ag's filled d levels too high, so such a compound's gap is typically 1 to 2 eV too narrow, and can close.", "With spin–orbit coupling a gap in r²SCAN+rVV10 is usually too narrow, so it needn't be nearer the real one than the gap without."], "caution": "Some of these results are doubtful; see the notes after them.", "values": {"filled_shells": {"Ag 4d": {"electrons_per_atom": 9.9, "centre_eV": -2.96, "lower_mark_eV": -4.3, "upper_mark_eV": -1.4}, "I 5p": {"electrons_per_atom": 5.5, "centre_eV": -2.66, "lower_mark_eV": -4.3, "upper_mark_eV": -0.6}, "Cl 3p": {"electrons_per_atom": 5.6, "centre_eV": -3.77, "lower_mark_eV": -4.8, "upper_mark_eV": -1.3}}, "shares_within_0.3_eV_of_the_valence_band_top_percent": {"I 5p": 64, "Ag 4d": 32, "Cl 3p": 2, "the rest": 2}, "shares_within_0.3_eV_of_the_conduction_band_bottom_percent": {"I 5p": 5, "Cl 3p": 2, "Ag 4d": 1, "the rest": 92}, "shares_of_the_highest_filled_state_percent": {"I 5p": 66, "Ag 4d": 31, "Cl 3p": 2}, "shares_of_the_lowest_empty_state_percent": {"I 5p": 1, "the rest": 99}}, "structure": {"cell": {"a": 4.496, "c": 10.816}, "sites": [["Ag", "1a", 0, 0, 0], ["Ag", "1b", "1/3", "2/3", 0.3615], ["Ag", "1c", "2/3", "1/3", 0.6462], ["I", "1a", 0, 0, 0.741], ["I", "1b", "1/3", "2/3", 0.0991], ["Cl", "1c", "2/3", "1/3", 0.4083]], "relaxed_in": "r²SCAN+rVV10", "starting_structure": "a calculated one from the Alexandria database"}, "ground_state": {"method": "r²SCAN+rVV10", "program": "our DFT code", "energy_above_hull_meV_per_atom": 59, "magnetic_order": "none"}, "notes_on_the_results": {"notes": ["The rest of the states lies in shells that aren't named, such as most elements' outer s, or in no orbital, as between the atoms. At the conduction-band bottom it is so large that the named shells are a poor description. Most metals' empty p shells aren't projected on, so their neighbours' counts and shares take in part of that weight.", "The remaining notes are on the crystal's structure and ground state.", "Another structure of this formula, one from Alexandria in space group Imm2, lies 10 meV per atom below the crystal."]}, "run_times": {"this_property": ["Our DFT code, r²SCAN+rVV10 single point with density of states (6 atoms, 147 k-points, 980-point k-mesh for the density of states): 25 s on 16 vCPUs (Intel Xeon)."]}}